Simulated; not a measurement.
{"formula": "V6Ga5", "space_group": "P6_3/mmc", "property": "relaxed structure and formation energy", "method": {"name": "r²SCAN", "program": "dft", "known_error": "On magnetic metals in our tests, it missed measured formation enthalpies by 0.08 eV per atom and volumes by 2% on average. Its competing phases and elements may have used one too. Put on one zero, their energies agreed within 0.13 meV per atom in nine of ten, but about one magnetic run in fifty ended in another state."}, "notes": ["A learned potential took the relaxation's first steps, and DFT finished it. No distortion of lower symmetry was looked for, except any that an order of spins or orbitals brings, so the crystal may be unstable against one.", "The hull is built from a list of measured and predicted phases of these elements, in the same method. Most of those were relaxed by a learned potential and then loosely by DFT, which in a few left the potential's cell as it was.", "In our tests the cohesive energies of 22 transition metals missed by 0.4 eV per atom on average, and a compound carries its elements' errors in proportion.", "The states at the Fermi level are averaged over about 0.1 eV.", "A label such as V1 counts that element's sites, in the structure's order.", "The formation energy is relative to bcc V and α-Ga.", "Our list of phases has no other structure of this formula, so none was compared.", "r²SCAN can give a metal moments that are too large, or that the real one lacks, and can choose the wrong order."], "caution": "Some of these results are doubtful; see the notes after them.", "structure": {"cell": {"a": 8.443, "c": 5.105}, "sites": [["V", "6g", 0.5, 0, 0], ["V", "6h", 0.1565, 0.313, 0.25], ["Ga", "2a", 0, 0, 0], ["Ga", "2c", "1/3", "2/3", 0.25], ["Ga", "6h", 0.7964, 0.5928, 0.25]], "relaxed_in": "r²SCAN", "before_relaxation": {"source": "a calculated one from the Materials Project", "space_group": "P6_3/mmc", "cell": {"a": 8.417, "c": 5.089}, "sites": [["V", "6g", 0.5, 0, 0], ["V", "6h", 0.1564, 0.3128, 0.25], ["Ga", "2a", 0, 0, 0], ["Ga", "2c", "1/3", "2/3", 0.25], ["Ga", "6h", 0.7967, 0.5934, 0.25]]}}, "values": {"formation_energy_eV_per_atom": -0.265, "energy_above_hull_meV_per_atom": 32, "cohesive_energy_eV_per_atom": 4.1, "band_gap_eV": 0.0, "states_at_fermi_level_per_eV_per_atom": 0.52, "unenhanced_sommerfeld_coefficient_mJ_per_K2_per_mol_of_atoms": 1.24, "density_g_per_cm3": 6.89, "volume_Å3_per_atom": 14.33, "magnetic_order": "ferrimagnetic", "kind_of_order_is_decided_in_this_method": false, "net_moment_μB_per_formula_unit": 0.41, "dimensions_of_bonding": 3, "is_polar": false, "nearest_neighbours_Å": {"Ga–Ga": 2.55, "V–V": 2.55, "V–Ga": 2.56}, "neighbours": {"V1": "6 V (2 at 2.55 and 4 at 2.82 Å) and 6 Ga (4 at 2.56 and 2 at 2.75 Å)", "V2": "7 Ga at 2.59 to 2.70 Å and 4 V at 2.82 Å", "Ga1": "2 Ga at 2.55 Å and 6 V at 2.62 Å", "Ga2": "9 V (3 at 2.59 and 6 at 2.75 Å) and 6 Ga at 3.18 Å", "Ga3": "8 V (4 at 2.56, 2 at 2.64 and 2 at 2.70 Å) and 6 Ga (2 at 3.18, 2 at 3.24 and 2 at 3.29 Å)"}, "lowest_mixture_of_other_formulas": [{"formula": "VGa", "space_group": "P4/mmm", "share_of_atoms": 0.818, "formation_energy_eV_per_atom": -0.301, "structure_is_by_analogy": true}, {"formula": "V3Ga", "space_group": "Fm-3m", "share_of_atoms": 0.182, "formation_energy_eV_per_atom": -0.278, "structure_is_from": "our own calculations"}], "energy_above_that_mixture_meV_per_atom": 32}, "notes_on_the_results": {"notes": ["The relaxed crystal is itself among the listed phases, one from the Materials Project, and the Materials Project or the COD lists a sample in its space group.", "The magnetic order is undecided, since the lowest states are too close to rank with confidence.", "In its magnetic order, a distortion shifts atoms by up to 0.01 Å, which is averaged out in the structure that is given."]}, "run_times": {"relaxation_and_ground_state": ["The learned potential PET-OMat, first guess at the structure, which DFT may not use (22 atoms): 15 s on 4 vCPUs (Intel Xeon).", "r²SCAN single point, 2 runs (22 atoms, 45 k-points, spin-polarised): 85 s to 3.8 min each on 4 vCPUs (AMD EPYC).", "r²SCAN single point, 28 runs (22 atoms, 200 k-points, spin-polarised, light settings): 46 s to 17 min each on 16 vCPUs (AMD EPYC), summing to 1.9 h.", "r²SCAN single point, 5 runs (22 atoms, 200 k-points, spin-polarised, light settings): 3.4 to 12 min each on 32 vCPUs, summing to 30 min.", "r²SCAN relaxation, 5 runs (22 atoms, 200 k-points): from 17 s (5 steps) to 72 s (spin-polarised, 6 steps) on 16 vCPUs (AMD EPYC), summing to 3.5 min.", "r²SCAN single point (22 atoms, 200 k-points, light settings): 20 s on 4 vCPUs (AMD EPYC).", "r²SCAN single point, 10 runs: from 13 s (22 atoms, 200 k-points, spin-polarised, light settings) to 2.2 min (44 atoms, 100 k-points, spin-polarised, light settings) on 16 vCPUs (AMD EPYC), summing to 8.5 min.", "r²SCAN single point with band energies (22 atoms, 360 k-points, bands at 88 k-points, spin-polarised): 98 s on 16 vCPUs (AMD EPYC).", "Together these used 51 vCPU-hours."]}}